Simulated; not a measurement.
{"formula": "ScVCo2Sb2", "space_group": "Pmn2_1", "property": "refractive index and optical absorption", "method": {"name": "r²SCAN by independent particles, moved to HSE06's gap, without excitons, local fields, phonons or spin–orbit coupling", "program": "dft", "known_error": "In our tests on 54 crystals with direct gaps over 1.2 eV, it missed the refractive index measured below the gap by 3% on average, while Abbe numbers were about a quarter too high, and absorption near the edge was often only half the measured."}, "notes": ["If p, d or f levels of Sb form a band edge, spin–orbit coupling mixes them, which can brighten a weak or forbidden transition, though not one that parity forbids.", "The onsets share the error of HSE06's gap. In our tests on eight compounds of Cr, Fe, Co or Ni without moments, HSE06's gap was always wider than the measured one, by 0.5 to 2.3 eV, about as much as it lay above plain r²SCAN's."], "caution": "The crystal's structure or ground state is in some doubt; see the notes after the results.", "values": {"refractive_index_at_long_wavelengths": 4.35, "electronic_permittivity": 19.0, "refractive_index_at_589_nm": 5.84, "refractive_index_at_589_nm_by_polarisation": {"along a": 5.83, "along b": 6.04, "along c": 5.65}, "birefringence_at_long_wavelengths": 0.039, "birefringence_at_589_nm": 0.389, "abbe_number": null, "onset_of_direct_absorption_at_1_per_μm_eV": 1.52, "onset_above_band_gap_eV": 0.36, "onset_of_direct_absorption_at_10_per_μm_eV": 1.65, "direct_absorption_at_589_nm_per_μm": 47, "efficiency_of_an_ideal_solar_cell_0.5_μm_thick_by_direct_absorption_percent": 22.7}, "structure": {"cell": {"a": 4.186, "b": 8.305, "c": 5.901}, "sites": [["Sc", "2a", 0, 0.1247, 0], ["V", "2a", 0, 0.6245, 0.0271], ["Co", "2a", 0, 0.3886, 0.2783], ["Co", "2a", 0, 0.8507, 0.2396], ["Sb", "2a", 0, 0.1278, 0.4988], ["Sb", "2a", 0, 0.6227, 0.5309]], "relaxed_in": "r²SCAN", "starting_structure": "a calculated one from the Open Quantum Materials Database"}, "ground_state": {"method": "r²SCAN", "program": "dft", "energy_above_hull_meV_per_atom": 0, "magnetic_order": "none"}, "notes_on_the_results": {"notes": ["Every transition is moved up by 0.25 eV, which makes the least direct gap 1.24 eV, as in HSE06. The band gap in HSE06 is 1.16 eV, and without phonons nothing is absorbed between the two.", "The transition across r²SCAN's least direct gap, at Γ, is forbidden or nearly so: its Kane energy 2|p|²/m is under 0.01 eV. The first transition at that point whose mean Kane energy is 1 eV or more lies 1.94 eV higher.", "The polarisations' onsets lie close together: their spread, from where one reaches 1 per μm to where all do, is 0.03 eV.", "Up to 8 eV, the mean ε₂, smoothed, has a peak of 30 at 2.2 eV.", "Light of 589 nm lies above the direct gap, so the index there is the real part of a complex one, which we haven't tested and which can change fast with the wavelength. The mean index doesn't rise from 656 nm to 486, where it is 5.99 and 4.30, so it has no Abbe number.", "Sunlight (AM1.5G) offers 42.2 mA/cm² above the band gap of 1.16 eV, of which a film 500 nm thick on a mirror, with no reflection at its front, absorbs 29.0 by direct transitions. With only the radiative loss of a perfect absorber with that gap, a film's efficiency would be 22.7%.", "The remaining notes are on the crystal's structure and ground state.", "Without spin–orbit coupling, a narrow gap in r²SCAN of a compound of Sb, Te, Hg or Tl can be too wide as well as too narrow."]}, "run_times": {"this_property": ["HSE06 single point with band energies (12 atoms, 108 k-points, bands at 9 k-points): 82 s on 16 vCPUs (AMD EPYC).", "r²SCAN single point with independent-particle optics, 2 runs (12 atoms, 144 k-points): 70 s (1 k-point for the optics, 57 empty bands) and 13 min (82 empty bands) on 4 vCPUs (AMD EPYC).", "Together these used 79 vCPU-minutes."]}}